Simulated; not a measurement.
{"formula": "La4N2S3", "space_group": "Pnnm", "property": "Seebeck coefficient against doping and temperature", "of": {"carriers": "holes"}, "method": {"name": "Boltzmann equation at a constant relaxation time, on HSE06's bands with spin–orbit coupling, as our own script fitted them to its levels and r²SCAN's", "program": "The DFT code and BoltzTraP2 26.3.1", "known_error": "In our only tests with gaps over 1 eV in r²SCAN, on three oxides and TiCoSb, whose gaps reach 2.2 eV, it fell short of all 14 measured coefficients, typically by a third. Our checks add no k-points between the lines that a note describes, so a value can occasionally be off by several times what they show, above all where many bands cross near an edge, as in a supercell."}, "notes": ["Each mass is that of one parabolic band with as many holes and the same conductivity or Seebeck coefficient.", "While one sign of carrier conducts, the coefficient depends on how the relaxation time changes with energy, and not on its length. The second set of values has scattering in proportion to the density of states, which in doped crystals missed measurements by more, nearly always falling short, and sometimes had the wrong sign.", "The highest power factor is sought among the dopings of 10¹⁷ to 10²¹ per cm³ that give the coefficient the carriers' own sign, and leave the Fermi level within 0.5 eV of the gap.", "Doping only moves the Fermi level in the static crystal's bands, which is crude at 10²¹ per cm³. Phonon drag and polarons are left out, and whether the crystal can be so doped or so heated isn't calculated.", "The remaining notes are on the crystal's structure and ground state.", "The gap in r²SCAN is typically 20 to 30% too narrow, by our tests."], "caution": "Some of these results are doubtful; see the notes after them.", "structure": {"cell": {"a": 6.719, "b": 15.664, "c": 4.087}, "sites": [["La", "4g", 0.2197, 0.4349, 0], ["La", "4g", 0.2713, 0.1555, 0], ["N", "4g", 0.1271, 0.5831, 0], ["S", "2a", 0, 0, 0], ["S", "4g", 0.2892, 0.7985, 0]], "relaxed_in": "r²SCAN", "starting_structure": "a calculated one from the Materials Project"}, "values": {"net_doping_per_cm3": [1e+18, 1e+19, 1e+20, 1e+21], "seebeck_coefficient_microvolt_per_K": {"300 K": [567, 369, 174, 37], "600 K": [634, 436, 239, 77], "900 K": [682, 483, 287, 114]}, "seebeck_coefficient_with_scattering_by_density_of_states_microvolt_per_K": {"300 K": [548, 350, 158, -3], "600 K": [606, 407, 209, 26], "900 K": [640, 442, 244, 54]}, "seebeck_coefficient_by_axis_microvolt_per_K": {"a": {"300 K": [564, 366, 169, 12], "600 K": [620, 422, 224, 49], "900 K": [662, 464, 266, 93]}, "b": {"300 K": [null, null, null, null], "600 K": [null, null, null, null], "900 K": [null, null, null, null]}, "c": {"300 K": [571, 373, 178, 51], "600 K": [646, 448, 252, 91], "900 K": [694, 496, 299, 120]}}, "conductivity_over_relaxation_time_1e18_per_ohm_m_s": {"300 K": [0.023, 0.23, 2.3, 16], "600 K": [0.02, 0.2, 2.0, 15], "900 K": [0.017, 0.17, 1.7, 13]}, "conductivity_over_relaxation_time_by_axis_1e18_per_ohm_m_s": {"a": {"300 K": [0.035, 0.35, 3.4, 18], "600 K": [0.029, 0.29, 2.8, 16], "900 K": [0.023, 0.23, 2.2, 14]}, "b": {"300 K": [null, null, null, null], "600 K": [null, null, null, null], "900 K": [null, null, null, null]}, "c": {"300 K": [0.035, 0.34, 3.4, 29], "600 K": [0.032, 0.32, 3.2, 27], "900 K": [0.029, 0.29, 2.8, 24]}}, "undoped_seebeck_coefficient_microvolt_per_K": {"900 K": -295}, "undoped_seebeck_coefficient_with_scattering_by_density_of_states_microvolt_per_K": {"900 K": -621}, "undoped_seebeck_coefficient_by_axis_microvolt_per_K": {"a": {"900 K": -394}, "b": {"900 K": -1148}, "c": {"900 K": 163}}, "undoped_conductivity_over_relaxation_time_1e18_per_ohm_m_s": {"900 K": 4e-05}, "undoped_conductivity_over_relaxation_time_by_axis_1e18_per_ohm_m_s": {"a": {"900 K": 5.9e-05}, "b": {"900 K": 1.8e-05}, "c": {"900 K": 4.5e-05}}, "undoped_carriers_of_each_sign_per_cm3": {"900 K": 880000000000000.0}, "fermi_level_below_the_valence_band_top_eV": {"300 K": [-0.11, -0.05, 0.02, 0.2], "600 K": [-0.27, -0.15, -0.02, 0.18], "900 K": [-0.45, -0.28, -0.09, 0.15]}, "conductivity_mass_in_electron_masses": {"300 K": [1.2, 1.2, 1.2, 1.8], "600 K": [1.4, 1.4, 1.4, 1.9], "900 K": [1.6, 1.6, 1.7, 2.1]}, "seebeck_mass_in_electron_masses": {"300 K": [1.8, 1.8, 1.6, 1.2], "600 K": [1.5, 1.5, 1.4, 1.3], "900 K": [1.4, 1.4, 1.4, 1.4]}, "highest_power_factor_over_relaxation_time_1e10_W_per_m_K2_s": {"300 K": 6.8, "600 K": 13, "900 K": 19}, "doping_at_that_power_factor_per_cm3": {"300 K": 1e+20, "600 K": 2e+20, "900 K": 4e+20}, "seebeck_coefficient_at_that_power_factor_microvolt_per_K": {"300 K": 170, "600 K": 170, "900 K": 170}, "gap_of_these_bands_eV": 1.94}, "ground_state": {"method": "r²SCAN", "program": "dft", "energy_above_hull_meV_per_atom": 0, "magnetic_order": "none"}, "notes_on_the_results": {"notes": ["The bands are r²SCAN's, corrected by a fit to HSE06's own levels at 36 k-points. Near the edges the fit misses a point that is left out of it by about 2 meV, on average.", "The bands have a gap of 1.94 eV, against a gap of 1.41 eV in r²SCAN with spin–orbit coupling. HSE06 places f bands only roughly, so these results would be unreliable if the narrow f bands of La lay near a band edge, which this calculation doesn't tell.", "The sums count the calculated bands' states within 1.2 eV of the band edges, with BoltzTraP2's limit on the Fermi function's argument (fd._FD_XMAX) set to 60. For the second set, our script finds the mean squared velocity at each energy in bins of 0.005 meV, on up to eight randomly shifted k-meshes.", "BoltzTraP2 interpolated the bands from 423 k-points that symmetry leaves distinct, and misses further points near the edges by about 1 meV. The crystal's lattice planes lie up to 15.7 Å apart, so each k-point near a band edge was put on a line of 16 across the zone, at right angles to those planes. As a check, the sums were repeated with lines of half as many, and with a Fourier series that is smoother from one line to the next, each time with other random shifts. That changes the given tables of Seebeck coefficients and conductivities by 4% or less, with a coefficient's size taken as at least 86 μV/K and at most 500. Any that it changes by over 5%, or doesn't give, is null, as is an axis's coefficient wherever its conductivity is. So is any mass or power factor that rests on one, or itself changes by over 10%, or whose best doping isn't settled. The values along an axis are null wherever it conducts under 2% as well as the best, since the fit's errors of a few meV can exceed the bands' own dispersion along it.", "The undoped values hang on the gap, and the coefficient above all on the assumption that electrons and holes have the same relaxation time. At 900 K they hold only for a perfect crystal, since a real one's defects can outnumber so few carriers. At 300 and 600 K so few carriers cross the gap that they aren't given.", "The values without an axis are for grains of all orientations side by side. It can conduct under 5% as well along b as it does at best, so the coefficient there is of little use."]}, "run_times": {"this_property": ["r²SCAN+SOC single point with band energies, 10 runs (18 atoms, 24 k-points): from 20 s (bands at 5 k-points) to 2.9 min (bands at 79 k-points) on 16 vCPUs, summing to 13 min.", "Gaussian-process model of a hybrid's correction to the bands, 3 runs: 1 to 2 s each on 4 vCPUs (AMD EPYC), summing to 5 s.", "HSE06+SOC single point with band energies, 3 runs (18 atoms, 12 k-points, light settings): from 2.3 min (bands at 9 k-points) to 2.7 min (bands at 12 k-points) on 32 vCPUs (AMD EPYC), summing to 7.6 min.", "BoltzTraP2, band interpolation and Boltzmann transport, 3 runs (18 atoms, 12 bands): from 6 s (231 irreducible k-points) to 13 s (423 irreducible k-points) on 4 vCPUs (AMD EPYC), summing to 32 s.", "Together these used 7.6 vCPU-hours."]}}